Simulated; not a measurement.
{"formula": "NbRhGe", "space_group": "F-43m", "property": "point defect", "of": {"defect": "C on Ge's site"}, "method": {"name": "r²SCAN supercell at one k-point, searched from several starting structures in PBEsol, corrected for its size, and set against HSE06's band edges", "program": "VASP 6.6.1, with our DFT code for the band edges and the permittivity, and pydefect 0.10.1 for the correction"}, "notes": ["This method has missed carriers that trap themselves on low-spin Co in its oxides, so it may miss one on Rh here, and a level near a band edge may in truth be deeper.", "An electron that might trap itself beside it wasn't sought. Only the nearest neighbours are listed, so longer bonds may be left out.", "The remaining notes are on the crystal's structure and ground state.", "In an intermetallic compound, boride, carbide or silicide of a transition metal, the gap in r²SCAN can be too wide as well as too narrow."], "caution": "Some of these results are doubtful; see the notes after them.", "structure": {"cell": {"a": 5.94}, "sites": [["Nb", "4a", 0, 0, 0], ["Rh", "4c", 0.25, 0.25, 0.25], ["Ge", "4b", 0.5, 0.5, 0.5]], "relaxed_in": "r²SCAN", "starting_structure": "a guess, made by putting other elements into a known structure and scaling its cell"}, "values": {"host_band_gap_eV": 1.34, "stable_charges": [0], "further_charges_may_be_stable": true, "transition_levels": [], "formation_energy_with_fermi_level_at_valence_band_top_eV": {"0": 4.51}, "formation_energy_with_fermi_level_in_mid_gap_eV": 4.51, "growth_for_these_energies": {"favours_the_defect": "most", "chemical_potentials_from_elements_at_0_K_eV": {"C": -0.49, "Ge": -0.63}, "in_equilibrium_with": ["solid RhGe from the Materials Project", "solid NbRh₃ from the Materials Project", "solid Nb₆C₅ from the Materials Project"]}}, "ground_state": {"method": "r²SCAN", "program": "our DFT code", "energy_above_hull_meV_per_atom": 7, "magnetic_order": "none"}, "notes_on_the_results": {"notes": ["Charges from +2 to −2 were calculated, in a supercell of 48 atoms whose images lie 10.3 Å apart. There, at one mean-value k-point, away from Γ, VASP relaxed 16 defect structures with PBEsol, and then, with r²SCAN, the best at each charge that the defect held. A relaxation stops, often at its first step in the second functional, once it is predicted to gain under 4 meV more in the first or 8 meV in the second, and that gain is counted. One that runs out of steps may have up to 50 meV left. The size correction (after Kumagai and Oba) uses a static permittivity of 29.", "Aligned by the mean electrostatic potential, HSE06's valence-band top lies 0.30 eV below r²SCAN's, and its conduction-band bottom 0.17 eV above r²SCAN's, whose gap is 0.87 eV with the supercell's settings. Unless it is said below, a deep level stays put while those edges move, so its depth changes by that edge's shift.", "At a charge of 0, it has 4 Rh at 2.49 Å and 6 Nb at 2.91 to 2.93 Å, where Ge had 4 Rh at 2.57 Å and 6 Nb at 2.97 Å. At a charge of +2, it has 3 Rh at 2.23 to 2.26 Å and 3 Nb at 2.59 to 2.63 Å, where Ge had 4 Rh at 2.57 Å and 6 Nb at 2.97 Å (of which 3 Nb are now 3.46 to 3.53 Å away and 1 Rh is now 3.32 Å away), and lies 0.7 Å off the site.", "The following capture's numbers are only for information, and aren't settled, since the energy of one of its two charges isn't. At a charge of +2 the defect can capture an electron from the conduction-band bottom, which frees 1.13 eV. The atoms then move, by 1.6 amu^½ Å in mass-weighted distance, and give 0.16 eV to phonons, so the emission peaks at 0.96 eV. By the forces that set off that motion, the phonons' mean energy is 27 meV, and so the Huang–Rhys factor is 5.9. That makes the band 0.16 eV wide at half its height in the cold, and 0.22 eV at 300 K. The two states' parabolas cross 1.4 eV up, which is the classical barrier to capture without light. Any error in HSE06's gap passes into these energies. This capture is at the level (+2/+1), 0.22 eV above the valence-band top and 1.13 eV below the conduction-band bottom. That isn't among the levels above, since the state at a charge of +1 misses being stable by 0.04 eV where it comes nearest. In that state, with one unpaired electron and 83% of the atoms' spin on four Nb, one C and three Rh, it has 3 Rh at 2.31 Å and 3 Nb at 2.61 to 2.64 Å, where Ge had 4 Rh at 2.57 Å and 6 Nb at 2.97 Å (of which 3 Nb are now 3.36 to 3.40 Å away and 1 Rh is now 3.22 Å away), and lies 0.6 Å off the site.", "The energy at a charge of +2 turns on whether one of its orbitals shifts with a band edge from r²SCAN to HSE06, so neither that nor its levels are settled. Whether a charge more positive than 0 is stable isn't known, since that turns on an energy that this method can't give.", "These numbers aren't settled, and are only for information. With the Fermi level at the valence-band top, the formation energy came out at 4.16 eV at a charge of +2 and 4.38 eV at +1. Counted from the valence-band top, the runs put the level (+2/0) at 0.17 eV.", "The remaining notes are on the crystal's structure and ground state.", "The crystal lies 7 meV per atom above another structure of this formula, one from the Materials Project in space group Pnma."], "on_the_method": {"known_error": "This sort of defect wasn't checked systematically, but donors' levels deeper than 0.1 eV were 0.4 eV from measured ones on average, and anion vacancies' 0.6 eV; formation energies were 0.5 eV off for Schottky and Frenkel pairs, nearly all in halides, and a like calculation of neutral oxygen vacancies was 0.8 eV off."}}, "run_times": {"this_property": ["Our DFT code, r²SCAN single point (3 atoms, 6×6×6 k-mesh): 5 s on 4 vCPUs (Intel Xeon).", "Our DFT code, HSE06 single point with band energies (3 atoms, 7×7×7 k-mesh, bands at 3 k-points): 23 s on 16 vCPUs (Intel Xeon).", "Our DFT code, r²SCAN single point with band energies (3 atoms, 7×7×7 k-mesh, bands at 4 k-points): 6 s on 4 vCPUs (Intel Xeon).", "Our DFT code, r²SCAN DFPT Γ-point phonons, permittivity and Born charges with their ground state (3 atoms, 432 k-points, 1,024-point k-mesh for the density and further k-points of its own for the field's response): 32 s on 4 vCPUs (Intel Xeon).", "pydefect, finite-size charge corrections, 17 runs: 2 s each on 4 vCPUs (AMD EPYC), summing to 34 s.", "Its runs, timed or not, include those on the perfect crystal, and any on an element, but not those behind its hull of competing phases."]}}